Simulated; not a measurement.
{"formula": "Sr2Au4ZnAl3", "space_group": "P-4m2", "property": "plasma frequency and Fermi velocity", "method": {"name": "r²SCAN", "program": "The DFT code and BoltzTraP2 26.3.1", "known_error": "In our tests on 28 metals, its plasma frequencies missed the measured ones by 13% in the median and were mostly too high, most of all in the magnets Fe and FeSn, at 1.7 and 2.6 times the measured."}, "notes": ["BoltzTraP2 interpolated the bands from 605 irreducible k-points. The sums over the Fermi surface are at 300 K, without spin–orbit coupling. The plasma frequency is Drude's, unscreened. All electrons are taken to have one mean free path λ, which isn't calculated. Correlations that make electrons heavier are left out."], "values": {"plasma_frequency_eV": 4.82, "rms_fermi_velocity_1e5_m_per_s": 6.26, "resistivity_times_mean_free_path_1e-16_ohm_m2": 14.0, "lowest_plasma_frequency_eV": 3.87, "highest_plasma_frequency_eV": 5.23, "resistivity_times_mean_free_path_along_best_axis_1e-16_ohm_m2": 11.6, "resistivity_times_mean_free_path_along_worst_axis_1e-16_ohm_m2": 23.6}, "structure": {"cell": {"a": 4.542, "c": 10.319}, "sites": [["Sr", "2g", 0, 0.5, 0.251], ["Au", "1a", 0, 0, 0], ["Au", "1b", 0.5, 0.5, 0], ["Au", "2g", 0, 0.5, 0.6288], ["Zn", "1c", 0.5, 0.5, 0.5], ["Al", "1d", 0, 0, 0.5], ["Al", "2g", 0, 0.5, 0.8767]], "relaxed_in": "r²SCAN", "starting_structure": "a calculated one from the Alexandria database"}, "ground_state": {"method": "r²SCAN", "program": "dft", "energy_above_hull_meV_per_atom": 12, "magnetic_order": "none"}, "notes_on_the_results": {"notes": ["The plasma frequency is 5.23 eV in the ab plane and 3.87 along c, with a root mean square of 4.82. On their own k-mesh, these sums have 0.48 states per eV and atom at the Fermi level.", "The resistivity times λ is 11.6 × 10⁻¹⁶ Ω m² in the ab plane and 23.6 along c, with a harmonic mean of 14.0."]}, "run_times": {"this_property": ["r²SCAN single point with band energies (10 atoms, 216 k-points, bands at 50 k-points): 36 s on 4 vCPUs (AMD EPYC).", "r²SCAN single point with band energies, 6 runs (10 atoms, 216 k-points): from 15 s (bands at 105 k-points) to 34 s (bands at 320 k-points) on 16 vCPUs (AMD EPYC), summing to 2.8 min.", "BoltzTraP2, band interpolation and Boltzmann transport, 4 runs (10 atoms, 8 bands): from 6 s (50 irreducible k-points) to 11 s (605 irreducible k-points) on 4 vCPUs (AMD EPYC), summing to 32 s.", "Together these used 50 vCPU-minutes."]}}